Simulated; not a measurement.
{"formula": "YBrF2", "space_group": "R-3m", "property": "spin–orbit splittings at the band edges", "method": {"name": "r²SCAN with spin–orbit coupling", "program": "dft", "known_error": "In our tests on 11 semiconductors with no atom heavier than tellurium, r²SCAN's split-off energies were typically 5% under the measured ones (in Carrier and Wei, arXiv:cond-mat/0403409), while its gaps are usually too narrow, and its spin splittings have had only one test against measurement (Sakano et al., arXiv:1205.3005)."}, "notes": ["The bands, and so the gap, were made self-consistent with spin–orbit coupling, with no atom moved.", "The crystal has an inversion, which with time reversal keeps every level twofold, so no band's spins are split.", "Coordinates of k are in the reciprocal axes of the conventional cell.", "The remaining notes are on the crystal's structure and ground state.", "The gap of a halide in r²SCAN+rVV10 is typically 25 to 35% too narrow, by our tests."], "caution": "Some of these results are doubtful; see the notes after them.", "structure": {"cell": {"a": 3.93, "c": 31.276}, "sites": [["Y", "6c", 0, 0, 0.1132], ["Br", "6c", 0, 0, 0.2827], ["F", "6c", 0, 0, 0.1853], ["F", "6c", 0, 0, 0.4513]], "relaxed_in": "r²SCAN+rVV10", "starting_structure": "a calculated one, made by putting other elements into a structure from the Materials Project or the Crystallography Open Database and relaxing it with the learned potential PET-OMat"}, "values": {"r²SCAN_gap_without_the_coupling_eV": 5.46, "r²SCAN_gap_with_the_coupling_eV": 5.28, "valence_top_at": "zone-boundary point k = (0, 0, 1.5)", "conduction_bottom_at": "Γ", "valence_spin_splitting_meV": 0, "valence_spin_splitting_coefficient_α_eV_Å": 0, "conduction_spin_splitting_meV": 0, "conduction_spin_splitting_coefficient_α_eV_Å": 0}, "ground_state": {"method": "r²SCAN+rVV10", "program": "dft", "energy_above_hull_meV_per_atom": 1, "magnetic_order": "none"}, "notes_on_the_results": {"notes": ["Without the coupling, the conduction edge at Γ has three levels within 208 meV. With it, the second pair of levels there lies 202 meV higher than the first, and the third 244 meV higher. The closest fit to one threefold level has a split-off energy of 78 meV. That doesn't count as a value, since unrelated levels can fit an energy so far under their spread by chance.", "Without the coupling, the valence edge isn't a threefold level that lies clear of the other bands, so it gets no split-off energy."]}, "run_times": {"this_property": ["r²SCAN single point, 2 runs (8 atoms): 3 s (100 k-points) and 6 s (338 k-points) on 4 vCPUs (AMD EPYC).", "r²SCAN single point with band energies, 2 runs (8 atoms, 100 k-points): 3 s (bands at 13 k-points) and 5 s (bands at 59 k-points) on 4 vCPUs (AMD EPYC).", "r²SCAN+SOC single point with band energies (8 atoms, 100 k-points, with a search for the band edges over many further k-points): 12 s on 16 vCPUs (Intel Xeon).", "Together these used 4.3 vCPU-minutes."]}}